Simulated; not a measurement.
{"property": "hyperfine couplings of a paramagnetic defect, as ESR and ENDOR would see them", "host": "β-Ga₂O₃", "formula": "Ga2O3", "defect": "Fe on a site of Ga next to In on a site of Ga", "symbol": "Fe_Ga–In_Ga", "charge": -1, "spin_S": "2", "lies_on": "site 2 of Ga's 2 kinds (6 O at a mean 2.00 Å in the crystal) and site 2 of Ga's 2 kinds (6 O at a mean 2.00 Å in the crystal)", "method": "Every coupling is calculated by DFT, and not measured, in the plane-wave PAW program VASP 6.6.1 (a patched build), with the tensors as in Szász, Hornos, Marsman and Gali (Phys. Rev. B 88, 075202). Each is under its method's name: the screened hybrid HSE06; DD-PBE0, an unscreened hybrid with a share of 1/ε∞ = 0.265 of exact exchange (with ε∞ from r²SCAN in our DFT code); the meta-GGA r²SCAN; or the GGA PBEsol. With less exact exchange a trapped carrier tends to spread further. The cell has 170 sites, on r²SCAN's lattice from our DFT code, with one mean-value k-point, a cutoff of 405 eV and the PAW files Fe_pv, Ga_d_GW, In_d and O. The starting structure and the spin came from an earlier search over sites, shapes and spins, in r²SCAN and HSE06 in our DFT code. HSE06 relaxed it at that spin, aiming at forces under 0.05 eV/Å. Each method was then made self-consistent at that one structure and spin, from HSE06's orbitals. To show the one k-point's error, which is probably smaller in the hybrids, PBEsol was also run on a 2×2×2 Monkhorst–Pack mesh. The contact term includes VASP's perturbative term for the core's polarisation at Fe and O, which VASP finds with a GGA's potential in every method. It leaves out the frozen core's polarisation at Ga and In. No zero-field splitting is given, since this method can't give one for spins on heavier atoms or on separate anions. The calculation is scalar-relativistic, with no spin–orbit coupling, and so has no g shift and no orbital term. It has no vibrations either. Nuclear spins, moments and abundances are from EasySpin's table, after Stone (IAEA INDC(NDS)-0658 and 0650).", "lab_check": "For transition-metal guests' own nuclei, the method missed its check against 28 measured couplings: HSE06's median error in a coupling's size was 39%, with 8 within 30%. DD-PBE0's was 39%, r²SCAN's 51% and PBEsol's 48%. Even the 16 d³ and d⁵ ions of V to Fe, which have little orbital moment, were all too small in size in HSE06, by 30 to 57%. The 5 d⁷ and d⁸ ions of Co, Ni and Cu, whose orbital term is left out, were all too large, by 15 to 216%. For nuclei other than transition-metal guests' own, the method passed its check against 73 measured couplings of 45 centres: HSE06's median error in a coupling's size was 7%, with 65 within 30%. DD-PBE0's was 7%, r²SCAN's 10% and PBEsol's 19%. HSE06's median error in 16 measured quadrupole couplings' sizes was 8%, and 58 of 71 centres had the point group of their source's model. Signs weren't checked, and many of the measured values were read from abstracts or from others' tables. Another 8 measured centres have no finished calculation.", "known_error": "In tests in HSE06 on a few centres, the largest coupling of the atom with the most spin changed by up to 7% in a cell twice as large (5 centres, in SiC, AlN, Si₃N₄ and HfO₂), by up to 3% with a higher cutoff and finer grids (9 centres), and by under 1% when relaxed further (10). In the first two of those tests, weaker couplings changed by up to 11% and 6%. All of those were at the Γ point. For five more centres in smaller cells of InGaZnO₄, In₂O₃ and ZnO, three of them at a mean-value point, the higher cutoff and finer grids changed none by over 4%. In narrower gaps the spin reaches further, and the errors are larger: for Se⁺ in Si, in PBEsol, 512 sites on a mesh changed the nearest Si's coupling by about 20%, and a weaker one by over a factor of two. Each PAW file was tested on a few small radicals or free ions, against all-electron X2C in PySCF in the same functional, with the coupling's operator by our own code. Each isotope below has VASP's error in a for the worst test with s-like spin, and for the worst with pure p or d spin, whose a comes from polarisation alone, where there was such a test. Those errors are percentages of the all-electron HSE06 value, and a positive one lies on the side away from zero. With p or d spin, much of r²SCAN's and PBEsol's difference from HSE06 in a is this error in the core's treatment, so b and the atoms' spins compare the functionals more fairly. The field gradients weren't tested in that way. Quadrupole couplings of B, Zn, Ga, Ge and In may be somewhat off. Searching 61 defects again, with three times the random moves, found a lower state at 7 of their 183 stable charges (4%).", "definitions": "Couplings are for H = S·A·I, with the state's whole spin S, and include the sign of the isotope's magnetic moment. The isotropic part a is the contact term. The axial part b is half of the dipolar principal value of largest size, so an axial tensor has a + 2b along its axis and a − b across it. At g = 2, 28.0 MHz splits a line by 1 mT. Vzz is the electric field gradient's principal value of largest size, and η is |Vxx − Vyy|/|Vzz|. In the methods other than HSE06, b and Vzz are from the principal values whose axes lie nearest to HSE06's. An atom's spin is the net spin, in electrons, of all the space that is nearer to it than to any other atom, so a vacancy's is shared among its neighbours. The parts by angular momentum are those within its PAW sphere, which misses much of a diffuse orbital and can take in some of a neighbour's. Places are in Å from the defect's middle. They and the axes are in the Cartesian frame of the primitive cell below. A small v is a vacancy.", "notes": ["In r²SCAN the spin on its main atom has another shape than in HSE06, so the electronic state there is probably another one.", "In PBEsol on the mesh a level is partly filled, or a filled one lies above an empty one, so there the state isn't a gapped ground state at this spin.", "Spin lies in the d shell of Fe. Except in high-spin d⁵ and octahedral d³, the missing orbital term can change its couplings by up to a factor of three, or even their sign."], "structure_in_HSE06": {"in_words": "One Fe lies on a 6-fold site of Ga, with 6 O at 2.00 to 2.24 Å. One In lies on a 6-fold site of Ga, with 6 O at 2.09 to 2.21 Å. Those two atoms are 3.15 Å apart.", "atoms_as_element_x_y_z_spin": ["Fe -0.87 -0.76 -1.07 3.70", "In 0.87 0.76 1.07 0.00", "O -2.84 -0.75 -1.40 0.06", "O -0.44 -2.42 -2.24 0.05", "O -0.42 0.90 -2.24 0.05", "O 2.92 0.77 1.44 0.00", "O 1.10 -0.87 -0.34 0.05", "O 0.47 -0.90 2.30 0.00", "O 0.50 2.44 2.29 0.00", "O -1.12 0.92 0.35 0.03", "O 1.05 2.42 -0.38 0.00", "O -1.00 -2.43 0.42 0.03"]}, "spin_on_all_atoms_by_element": {"HSE06": {"Fe": 3.7, "Ga": 0.02, "In": 0.0, "O": 0.28}, "DD-PBE0": {"Fe": 3.71, "Ga": 0.02, "In": 0.0, "O": 0.28}, "r²SCAN": {"Fe": 3.74, "Ga": -0.03, "In": 0.0, "O": 0.29}, "PBEsol": {"Fe": 3.69, "Ga": -0.05, "In": 0.0, "O": 0.36}, "PBEsol on the mesh": {"Fe": 3.71, "Ga": -0.07, "In": 0.0, "O": 0.36}}, "isotopes": {"⁵⁷Fe": {"I": "1/2", "γ/2π_MHz/T": 1.379, "natural_abundance_percent": 2.119, "tests_on_radicals": {"with pure d spin": {"all_electron_a_in_HSE06_MHz": -40.0, "VASP's_error_percent": {"HSE06": -3, "r²SCAN": 23, "PBEsol": 2}}}}, "¹¹⁵In": {"I": "9/2", "γ/2π_MHz/T": 9.386, "Q_barn": 0.77, "natural_abundance_percent": 95.71, "tests_on_radicals": {"with s-like spin": {"all_electron_a_in_HSE06_MHz": 3007, "VASP's_error_percent": {"HSE06": -3, "r²SCAN": 0, "PBEsol": 1}}, "with pure p spin": {"all_electron_a_in_HSE06_MHz": -489, "VASP's_error_percent": {"HSE06": -3, "r²SCAN": 2, "PBEsol": -2}}, "VASP's_error_in_b_in_HSE06_percent": 0}}, "¹⁷O": {"I": "5/2", "γ/2π_MHz/T": -5.774, "Q_barn": -0.0256, "natural_abundance_percent": 0.038, "tests_on_radicals": {"with s-like spin": {"all_electron_a_in_HSE06_MHz": -275, "VASP's_error_percent": {"HSE06": 3, "r²SCAN": 15, "PBEsol": 6}}, "with pure p spin": {"all_electron_a_in_HSE06_MHz": -58.8, "VASP's_error_percent": {"HSE06": 5, "r²SCAN": 69, "PBEsol": 19}}, "VASP's_error_in_b_in_HSE06_percent": 2}}, "⁶⁹Ga": {"I": "3/2", "γ/2π_MHz/T": 10.248, "Q_barn": 0.171, "natural_abundance_percent": 60.108, "tests_on_radicals": {"with s-like spin": {"all_electron_a_in_HSE06_MHz": 1783, "VASP's_error_percent": {"HSE06": -1, "r²SCAN": -3, "PBEsol": 0}}, "with pure p spin": {"all_electron_a_in_HSE06_MHz": -310, "VASP's_error_percent": {"HSE06": 22, "r²SCAN": 31, "PBEsol": 5}}, "VASP's_error_in_b_in_HSE06_percent": -2}}}, "about_the_shells": "No symmetry was imposed on the runs. The approximate point group has those of the crystal's operations that keep the nearby atoms within 0.07 Å (0.2 Å in a flexible network, if its bonds match), and the main spins and their couplings within 15%, in HSE06 or on a mesh if one was run. Spins and tensors are averaged over it, since the supercell and its k-point often have less symmetry than the defect. Where they split like nuclei by more than that, the group found is too low. A shell is the nuclei of one element that lie about as far from the defect's middle and whose principal values match within about 5% of the largest, by symmetry or by chance. Its values are their mean, and its place, neighbours and axis are those of one of them. Only the defect's own atoms, those with the most spin and the most strongly coupled are given, and none that lies nearly as close to the defect's image in the next cell. The values are for one frozen structure, whose spin can be gathered on fewer atoms than ESR finds. A real centre that hops or tunnels between like distortions shows their average, and one on another of the host's sites may differ.", "approximate_point_group": "C1", "shells": [{"nucleus": "⁵⁷Fe", "count": 1, "role": "the defect's own and the one with the most spin in HSE06", "place_Å": "-0.87 -0.76 -1.07", "neighbours": "6 O at 2.00 to 2.24 Å", "spin_on_each_atom": {"HSE06": 3.701, "DD-PBE0": 3.706, "r²SCAN": 3.744, "PBEsol": 3.692, "PBEsol on the mesh": 3.711}, "spin_in_its_sphere_in_HSE06": {"s": 0.015, "p": 0.018, "d": 3.639}, "isotropic_a_MHz": {"HSE06": -21.6, "DD-PBE0": -21.9, "r²SCAN": -17.2, "PBEsol": -19.4, "PBEsol on the mesh": -19.0}, "core's_part_of_a_in_HSE06_MHz": -31.3, "axial_b_MHz": {"HSE06": 5.66, "DD-PBE0": 5.67, "r²SCAN": -3.53, "PBEsol": 4.23, "PBEsol on the mesh": 4.08}, "principal_values_in_HSE06_MHz": [-30.0, -24.5, -10.3], "axis_of_b_in_HSE06": "0.99 -0.09 0.11"}, {"nucleus": "¹¹⁵In", "count": 1, "role": "the defect's own", "caution": "Some of these results are doubtful; see the notes after them.", "place_Å": "0.87 0.76 1.07", "from_the_nearest_atom_with_the_most_spin_Å": 3.15, "neighbours": "6 O at 2.09 to 2.21 Å", "spin_on_each_atom": {"HSE06": 0.0, "DD-PBE0": 0.0, "r²SCAN": 0.001, "PBEsol": 0.0, "PBEsol on the mesh": -0.001}, "isotropic_a_MHz": {"HSE06": 2.81, "DD-PBE0": 2.67, "r²SCAN": 6.21, "PBEsol": -1.02, "PBEsol on the mesh": -6.3}, "axial_b_MHz": {"HSE06": 0.41, "DD-PBE0": 0.42, "r²SCAN": 0.45, "PBEsol": 0.44, "PBEsol on the mesh": 0.44}, "principal_values_in_HSE06_MHz": [3.64, 2.48, 2.32], "axis_of_b_in_HSE06": "0.54 0.49 0.69", "quadrupole_coupling_eQVzz/h_MHz": {"HSE06": 130, "DD-PBE0": 130, "r²SCAN": 122, "PBEsol": 124, "PBEsol on the mesh": 124}, "η_in_HSE06": 0.22, "notes_on_the_results": {"caution": ["Between the one k-point and the mesh, PBEsol differs by over a third in this shell's largest hyperfine coupling, so every method is rough there."]}}, {"nucleus": "¹⁷O", "count": 1, "place_Å": "-2.84 -0.75 -1.40", "from_the_nearest_atom_with_the_most_spin_Å": 2.0, "neighbours": "2 Ga at 1.81 Å and 1 Fe at 2.00 Å", "spin_on_each_atom": {"HSE06": 0.059, "DD-PBE0": 0.058, "r²SCAN": 0.057, "PBEsol": 0.091, "PBEsol on the mesh": 0.093}, "spin_in_its_sphere_in_HSE06": {"s": 0.006, "p": 0.03}, "isotropic_a_MHz": {"HSE06": -13.4, "DD-PBE0": -13.3, "r²SCAN": -15.7, "PBEsol": -15.8, "PBEsol on the mesh": -15.3}, "core's_part_of_a_in_HSE06_MHz": 1.17, "axial_b_MHz": {"HSE06": -1.22, "DD-PBE0": -1.22, "r²SCAN": -1.29, "PBEsol": -1.32, "PBEsol on the mesh": -1.36}, "principal_values_in_HSE06_MHz": [-15.9, -12.9, -11.5], "axis_of_b_in_HSE06": "0.99 0.00 0.12", "quadrupole_coupling_eQVzz/h_MHz": {"HSE06": 5.88, "DD-PBE0": 5.87, "r²SCAN": 5.5, "PBEsol": 5.71, "PBEsol on the mesh": 5.72}, "η_in_HSE06": 0.46}, {"nucleus": "¹⁷O", "count": 1, "place_Å": "-0.44 -2.42 -2.24", "from_the_nearest_atom_with_the_most_spin_Å": 2.07, "neighbours": "2 Ga at 1.79 to 1.89 Å and 1 Fe at 2.07 Å", "spin_on_each_atom": {"HSE06": 0.046, "DD-PBE0": 0.045, "r²SCAN": 0.065, "PBEsol": 0.08, "PBEsol on the mesh": 0.082}, "spin_in_its_sphere_in_HSE06": {"s": 0.005, "p": 0.031}, "isotropic_a_MHz": {"HSE06": -11.1, "DD-PBE0": -11.0, "r²SCAN": -13.1, "PBEsol": -11.5, "PBEsol on the mesh": -11.3}, "core's_part_of_a_in_HSE06_MHz": 1.26, "axial_b_MHz": {"HSE06": -1.78, "DD-PBE0": -1.77, "r²SCAN": -2.16, "PBEsol": -2.17, "PBEsol on the mesh": -2.23}, "principal_values_in_HSE06_MHz": [-14.6, -10.2, -8.41], "axis_of_b_in_HSE06": "-0.28 0.82 0.50", "quadrupole_coupling_eQVzz/h_MHz": {"HSE06": -4.59, "DD-PBE0": -4.59, "r²SCAN": -4.47, "PBEsol": -4.16, "PBEsol on the mesh": -4.14}, "η_in_HSE06": 0.7}, {"nucleus": "¹⁷O", "count": 1, "place_Å": "-0.42 0.90 -2.24", "from_the_nearest_atom_with_the_most_spin_Å": 2.08, "neighbours": "2 Ga at 1.80 to 1.89 Å and 1 Fe at 2.08 Å", "spin_on_each_atom": {"HSE06": 0.046, "DD-PBE0": 0.045, "r²SCAN": 0.061, "PBEsol": 0.08, "PBEsol on the mesh": 0.082}, "spin_in_its_sphere_in_HSE06": {"s": 0.005, "p": 0.031}, "isotropic_a_MHz": {"HSE06": -11.1, "DD-PBE0": -11.1, "r²SCAN": -11.3, "PBEsol": -11.6, "PBEsol on the mesh": -11.3}, "core's_part_of_a_in_HSE06_MHz": 1.26, "axial_b_MHz": {"HSE06": -1.73, "DD-PBE0": -1.73, "r²SCAN": -2.11, "PBEsol": -2.12, "PBEsol on the mesh": -2.18}, "principal_values_in_HSE06_MHz": [-14.6, -10.3, -8.47], "axis_of_b_in_HSE06": "0.29 0.82 -0.49", "quadrupole_coupling_eQVzz/h_MHz": {"HSE06": -4.4, "DD-PBE0": -4.4, "r²SCAN": -4.36, "PBEsol": -4.0, "PBEsol on the mesh": -3.97}, "η_in_HSE06": 0.8}, {"nucleus": "¹⁷O", "count": 2, "place_Å": "1.10 -0.87 -0.34", "from_the_nearest_atom_with_the_most_spin_Å": 2.1, "neighbours": "2 Ga at 1.84 to 2.03 Å, 1 Fe at 2.10 Å and 1 In at 2.17 Å", "spin_on_each_atom": {"HSE06": 0.04, "DD-PBE0": 0.04, "r²SCAN": 0.044, "PBEsol": 0.059, "PBEsol on the mesh": 0.06}, "spin_in_its_sphere_in_HSE06": {"s": 0.004, "p": 0.024}, "isotropic_a_MHz": {"HSE06": -9.67, "DD-PBE0": -9.64, "r²SCAN": -10.2, "PBEsol": -9.03, "PBEsol on the mesh": -9.01}, "core's_part_of_a_in_HSE06_MHz": 0.95, "axial_b_MHz": {"HSE06": -1.7, "DD-PBE0": -1.7, "r²SCAN": -2.04, "PBEsol": -2.2, "PBEsol on the mesh": -2.23}, "principal_values_in_HSE06_MHz": [-13.1, -8.18, -7.75], "axis_of_b_in_HSE06": "0.92 -0.06 0.39", "quadrupole_coupling_eQVzz/h_MHz": {"HSE06": -3.49, "DD-PBE0": -3.48, "r²SCAN": -3.4, "PBEsol": -3.21, "PBEsol on the mesh": -3.18}, "η_in_HSE06": 0.71}, {"nucleus": "¹⁷O", "count": 1, "place_Å": "-1.00 -2.43 0.42", "from_the_nearest_atom_with_the_most_spin_Å": 2.24, "neighbours": "3 Ga at 1.83 to 2.00 Å and 1 Fe at 2.24 Å", "spin_on_each_atom": {"HSE06": 0.03, "DD-PBE0": 0.03, "r²SCAN": 0.044, "PBEsol": 0.046, "PBEsol on the mesh": 0.048}, "spin_in_its_sphere_in_HSE06": {"s": 0.004, "p": 0.02}, "isotropic_a_MHz": {"HSE06": -8.81, "DD-PBE0": -8.78, "r²SCAN": -10.2, "PBEsol": -7.79, "PBEsol on the mesh": -8.06}, "core's_part_of_a_in_HSE06_MHz": 0.78, "axial_b_MHz": {"HSE06": -1.74, "DD-PBE0": -1.73, "r²SCAN": -2.05, "PBEsol": -2.23, "PBEsol on the mesh": -2.25}, "principal_values_in_HSE06_MHz": [-12.3, -7.27, -6.87], "axis_of_b_in_HSE06": "-0.01 0.76 -0.65", "quadrupole_coupling_eQVzz/h_MHz": {"HSE06": -3.46, "DD-PBE0": -3.45, "r²SCAN": -3.17, "PBEsol": -3.17, "PBEsol on the mesh": -3.15}, "η_in_HSE06": 0.95}, {"nucleus": "⁶⁹Ga", "count": 1, "place_Å": "-3.77 0.78 -1.66", "from_the_nearest_atom_with_the_most_spin_Å": 3.34, "neighbours": "4 O at 1.81 to 1.87 Å", "spin_on_each_atom": {"HSE06": 0.005, "DD-PBE0": 0.005, "r²SCAN": 0.0, "PBEsol": 0.006, "PBEsol on the mesh": 0.006}, "spin_in_its_sphere_in_HSE06": {"s": 0.002, "p": 0.002, "d": 0.001}, "isotropic_a_MHz": {"HSE06": 9.14, "DD-PBE0": 8.85, "r²SCAN": -14.3, "PBEsol": 9.97, "PBEsol on the mesh": 7.64}, "axial_b_MHz": {"HSE06": 0.61, "DD-PBE0": 0.6, "r²SCAN": 0.44, "PBEsol": 0.73, "PBEsol on the mesh": 0.75}, "principal_values_in_HSE06_MHz": [10.4, 8.83, 8.24], "axis_of_b_in_HSE06": "-0.61 0.77 -0.17", "quadrupole_coupling_eQVzz/h_MHz": {"HSE06": 20.3, "DD-PBE0": 20.3, "r²SCAN": 20.0, "PBEsol": 19.6, "PBEsol on the mesh": 19.5}, "η_in_HSE06": 0.13}], "agreement_between_methods": {"about": "Each is against HSE06. The overlap is 1 − Σ|s − s′|/Σ(|s| + |s′|) over all atoms, and is 1 where their spins are the same. The counts and the mean are over the shells above that have a principal value of 5 MHz or more in HSE06, and the mean is of the changes' sizes, in the principal value whose axis lies nearest to that of HSE06's largest. DD-PBE0 has nearly HSE06's share of exact exchange in this host, so their agreement is little test.", "DD-PBE0": {"overlap_of_the_atoms'_spins": 1.0, "shells_with_the_same_sign_of_a": "7 of 7", "same_strongest_shell": true, "mean_change_in_the_largest_principal_value_percent": 1}, "r²SCAN": {"overlap_of_the_atoms'_spins": 0.97, "shells_with_the_same_sign_of_a": "6 of 7", "same_strongest_shell": true, "mean_change_in_the_largest_principal_value_percent": 53}, "PBEsol": {"overlap_of_the_atoms'_spins": 0.96, "shells_with_the_same_sign_of_a": "7 of 7", "same_strongest_shell": true, "mean_change_in_the_largest_principal_value_percent": 9}}, "host_crystal": {"space_group": "C2/m", "primitive_cell_Å": ["0.0000 3.0398 0.0000", "-1.3888 0.0000 5.6410", "6.1283 -1.5199 0.0022"], "supercell_matrix": [[-2, -2, -1], [-4, 1, 0], [1, -1, -2]], "nearest_image_Å": 12.6}, "run_times": ["a rough start in PBEsol or PBEsol+U, an HSE06 relaxation, and the couplings in HSE06 and then in the three other methods, and in PBEsol on a mesh, in VASP (170 atoms): 27,395 s on 32 vCPUs (Intel Xeon)."]}